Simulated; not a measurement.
{"film": "amorphous AlN", "guest": "Ga", "charge": "+1", "method": "Plane-wave PAW DFT in our DFT code, at Γ, in fixed periodic cells with one added atom of the guest. Many starts were proposed by a learned potential, and r²SCAN found every structure here, with a cutoff of 330 eV, coarse grids and a held total spin. Energies are single points at those structures, with a free spin and the program's search for lower electronic states, in r²SCAN, r²SCAN+rVV10 and PBEsol at 570 eV, and in HSE06 and DD-PBE0 at 510 eV. (The cutoffs are smooth, and the program's warnings quote their upper ends, 10% higher.) Another method may prefer another site, spin or path than r²SCAN's. DD-PBE0 is PBE0 with 1/ε∞ of exact exchange, here 0.23. A full shell with a wide gap was tested for a magnetic state only in r²SCAN. There is no spin–orbit coupling, and no thermal or zero-point term. A cell's highest filled and lowest empty Kohn–Sham levels are given where they lie at the guest, shifted for its images, which can put them outside the gap.", "cells": "The film is modelled by 6 periodic cells, with no surface, which were chosen from 12 for a low energy and a wide gap. First the learned potential PET-MAD-S 1.6 quenched them from the melt at a median rate of about 100 K/ps, with springs to keep hot anions from pairing. r²SCAN, in an earlier build of our DFT code, then aged each by keeping whichever of over 100 local disturbances lowered it, and r²SCAN+rVV10 relaxed it to zero stress. This record uses 3 of them.", "check_against_measurements": "This film and charge haven't been checked. In the method's main check, which it missed, singly charged ions' barriers in SiO₂ and As₂Se₃ were about a quarter too low. Six looser comparisons were from 56% too low to 31% too high, and four disputed or doubtful measurements were missed by factors of 2 to 9.", "known_errors": "Cells' barriers scatter by a median 21% of their mean. A missed chain leaves a barrier too high, and a missed site too low. Searched twice as hard from another seed, 11 barriers under 2.8 eV moved by a mean of 7% (37% at worst). Higher ones are usually too high: 11 moved by a mean of 12% (39% at worst), mostly downwards. The RPA, at r²SCAN's structures, differed from 113 full shells' barriers by a mean of 4%, and VASP's r²SCAN from 14 barriers by 1%. In cells four times as large, 9 barriers at charge +1 moved by a mean of 1.4%, and 3 other saddles weren't found again. Real films have rarer and deeper traps, and other defects, than a few small cells do.", "film_alone": {"atoms_in_a_cell": {"Al": 54, "N": 54}, "density_g_per_cm3": 3.11, "r²SCAN_permittivity_at_Γ_as_a_median_of_three_cells": {"static": 9.71, "optical": 4.26}, "gap_at_Γ_eV": {"r²SCAN": 2.81, "r²SCAN+rVV10": 2.77, "PBEsol": 2.27, "HSE06": 3.54, "DD-PBE0": 4.12}}, "definitions": "A cell's barrier is the highest top on the lowest chain of hops found that takes the guest from its lowest site to a site at least 10 Å away, and counts from the lowest site. The search, in r²SCAN, pulled the guest from the low sites in many directions, ran elastic bands between some of them, converged the saddles that mattered, and relaxed to both sides of each. The other methods were run only at the first site and r²SCAN's one or two highest tops, so they can miss their own highest. It's that atom's own barrier, with no field and no other defect. The charge is the whole cell's, and the barrier has no correction for its images. The film's strain energy is that of its atoms as they stand, with the guest taken away, over the untouched film. Its lasting change compares the last site with the first, each emptied and relaxed. Two of the film's atoms count as bonded up to 0.33 Å over their covalent radii's sum, unless both are Si, Ge, B or P and they share two or more N, O or C neighbours. A bond is listed as broken or made only if their distance also changes by over 0.5 Å, and a metal's contacts with metals, Si or Ge aren't listed.", "this_charge's_mean_energy_over_the_stablest_at_mid-gap_eV": {"r²SCAN": 0.0, "HSE06": 0.0}, "mean_barrier_eV": {"r²SCAN": 3.64, "r²SCAN+rVV10": 3.61, "PBEsol": 3.31, "HSE06": 3.7, "DD-PBE0": 3.68}, "methods_spread_percent_of_r²SCAN's": 11, "methods_agree_on_the_cells'_order": true, "rates": {"about": "log₁₀ of the rate a second of such a move, from each method's mean barrier, with an assumed prefactor of 10¹³ a second, no field, and the film and the charge unchanged. An error of 0.2 eV is 1.5 powers of ten at 400 °C.", "100 °C": {"r²SCAN": -36.2, "r²SCAN+rVV10": -35.8, "PBEsol": -31.7, "HSE06": -37.0, "DD-PBE0": -36.7, "r²SCAN's_slowest_and_fastest_cells": [-40.6, -31.7]}, "400 °C": {"r²SCAN": -14.3, "r²SCAN+rVV10": -14.0, "PBEsol": -11.8, "HSE06": -14.7, "DD-PBE0": -14.6, "r²SCAN's_slowest_and_fastest_cells": [-16.7, -11.8]}}, "by_cell": {"cell 1": {"search": "7 paths that a learned potential proposed, 611 pulls and 26 bands met 107 sites and 50 converged saddles, in 16,650 force calls, of which the last 4,765 gained little or nothing.", "barrier_eV": {"r²SCAN": 3.31, "r²SCAN+rVV10": 3.26, "PBEsol": 2.93, "HSE06": 3.35, "DD-PBE0": 3.33}, "r²SCAN": {"lowest_site": {"film's_bonds_changed": {"broken": {"Al–N": 4}, "made": {"Al–N": 5}}, "neighbours_Å": "N 1.93, N 1.99, Al 2.48", "guest's_Bader_charge_e": 0.47, "cell's_moment_μB": 0, "lowest_empty_level": {"over_the_film's_valence_edge_eV": 2.45, "share_on_the_guest": 0.38}, "film's_strain_energy_eV": 3.61, "atoms_within_3.6_Å_of_the_guest_xyz": "N 1.66 -0.92 0.37; N -1.56 -0.32 1.20; Al -0.01 2.25 -1.03; Al 1.64 -0.60 2.17; Al -2.49 -1.45 0.01; N 0.35 -1.92 2.59; N -1.37 -2.97 -0.08; N -1.78 2.37 -1.46; Al 2.11 -2.47 -0.63; Al 0.58 -1.03 -3.10; N -2.83 -0.64 -1.65; N 0.62 3.26 0.36; Al -1.25 -1.09 2.94; N 2.21 1.22 2.26; Al 3.38 -0.24 0.01; Al -2.41 1.04 2.18; Al -2.19 0.88 -2.46; Al 2.32 2.45 0.74; Al 0.04 -3.25 1.26; N 1.06 -2.59 -2.19"}, "highest_top": {"distance_from_the_lowest_site_Å": 5.9, "film's_bonds_changed_since_then": {"broken": {"Al–N": 7}, "made": {"Al–N": 5}}, "neighbours_Å": "N 2.15, N 2.23, N 2.47, Al 2.50, Al 2.67", "guest's_Bader_charge_e": 0.52, "cell's_moment_μB": 0, "highest_filled_level": {"over_the_film's_valence_edge_eV": 0.89, "share_on_the_guest": 0.26}, "film's_strain_energy_eV": 1.77, "atoms_within_3.6_Å_of_the_guest_xyz": "N -1.74 0.16 -1.24; N -0.69 -2.09 0.36; N 1.98 1.45 0.26; Al -0.96 -1.02 2.07; Al 2.15 0.68 -1.44; Al -1.49 -1.79 -1.32; Al -0.92 1.75 -2.02; N -2.25 0.22 1.81; Al 0.74 2.78 0.39; N 0.70 1.09 -2.64; N 0.63 -0.19 2.87; Al -2.92 0.74 0.19; Al 2.54 0.27 1.64; N 2.29 -1.32 -1.85; Al 0.76 -3.25 0.49; N -0.50 3.21 -0.93; N -0.25 -2.16 -2.68; N -0.15 2.77 2.10; Al 0.27 -0.55 -3.43; Al -1.86 2.04 2.28"}, "hops": [{"top_eV": 2.91, "neighbours_at_the_top_Å": "N 1.86, N 2.08, Al 2.34, Al 2.61", "next_site_eV": 1.07, "neighbours_there_Å": "N 2.01, N 2.12, N 2.12, Al 2.43", "guest_moves_Å": 0.9, "film's_largest_move_Å": 2.5, "lesser_sites_passed": 1}, {"top_eV": 3.12, "neighbours_at_the_top_Å": "N 1.93, N 2.28, Al 2.44, Al 2.53", "next_site_eV": 1.45, "neighbours_there_Å": "N 1.99, N 2.10, N 2.22, Al 2.38, Al 2.50, Al 2.59", "guest_moves_Å": 2.3, "film's_largest_move_Å": 2.2, "lesser_sites_passed": 4}, {"top_eV": 2.4, "neighbours_at_the_top_Å": "N 2.02, N 2.29, Al 2.44, Al 2.47, Al 2.58, Al 2.94", "next_site_eV": 1.52, "neighbours_there_Å": "N 2.03, N 2.15, N 2.27, Al 2.63, Al 2.71", "guest_moves_Å": 2.8, "film's_largest_move_Å": 1.7, "lesser_sites_passed": 2}, {"top_eV": 3.16, "neighbours_at_the_top_Å": "N 1.88, N 1.95, N 1.95, Al 2.47", "next_site_eV": 2.46, "neighbours_there_Å": "N 1.92, N 1.94, N 2.00, N 2.10, Al 2.47, Al 2.58", "guest_moves_Å": 2.9, "film's_largest_move_Å": 1.6, "lesser_sites_passed": 1}, {"top_eV": 3.31, "neighbours_at_the_top_Å": "N 2.15, N 2.23, N 2.47, Al 2.50, Al 2.67", "next_site_eV": 1.33, "neighbours_there_Å": "N 1.96, N 2.12, Al 2.69, Al 2.73, Al 2.80", "guest_moves_Å": 2.9, "film's_largest_move_Å": 2.3, "lesser_sites_passed": 9}, {"top_eV": 3.07, "neighbours_at_the_top_Å": "N 1.81, N 1.94, Al 2.40, Al 3.00", "next_site_eV": 2.47, "neighbours_there_Å": "N 1.91, N 1.97, Al 2.56, Al 2.74", "guest_moves_Å": 2.9, "film's_largest_move_Å": 1.5}], "film's_bonds_changed_at_the_end": {"broken": {"Al–N": 11}, "made": {"Al–N": 10}}, "lasting_change_in_the_film_eV": -0.9}}, "cell 2": {"search": "7 paths that a learned potential proposed, 225 pulls and 15 bands met 109 sites and 39 converged saddles, in 9,703 force calls, of which the last 4,804 gained little or nothing.", "barrier_eV": {"r²SCAN": 3.63, "r²SCAN+rVV10": 3.62, "PBEsol": 3.35, "HSE06": 3.7, "DD-PBE0": 3.69}, "r²SCAN": {"lowest_site": {"film's_bonds_changed": {"broken": {"Al–N": 1}, "made": {"Al–N": 1}}, "neighbours_Å": "N 1.90, N 2.02, N 2.37, Al 2.39, Al 2.93", "guest's_Bader_charge_e": 0.41, "cell's_moment_μB": 0, "highest_filled_level": {"over_the_film's_valence_edge_eV": 0.32, "share_on_the_guest": 0.29}, "film's_strain_energy_eV": 1.96, "atoms_within_3.6_Å_of_the_guest_xyz": "N -0.83 0.34 1.68; N 0.12 1.59 -1.24; N 2.34 0.15 0.35; Al 1.78 -1.37 -0.83; Al 1.97 1.82 -0.37; Al -2.58 -0.15 0.93; Al 0.30 0.37 -2.76; Al -0.18 -1.14 2.60; Al -1.00 -2.74 0.23; Al -1.49 2.48 -0.68; N -2.54 -1.66 -0.30; N 0.65 -2.97 -0.73; N 2.00 -0.49 -2.46; Al -0.86 2.12 2.34; N -2.97 1.49 0.07; N 1.59 -1.86 2.35; N -0.87 -1.13 -3.13; Al 2.65 -0.38 2.19; Al -2.53 -1.15 -2.13; N -0.76 3.33 0.88; N -1.01 -2.69 2.10"}, "highest_top": {"distance_from_the_lowest_site_Å": 3.4, "film's_bonds_changed_since_then": {"broken": {"Al–N": 6}, "made": {"Al–N": 3}}, "neighbours_Å": "N 1.80, N 1.85, N 1.99, N 2.38, Al 2.44", "guest's_Bader_charge_e": 1.5, "cell's_moment_μB": 0, "film's_strain_energy_eV": 7.98, "atoms_within_3.6_Å_of_the_guest_xyz": "N -0.12 -1.55 -0.91; N -0.37 1.77 -0.38; N -0.95 -0.74 1.58; N 2.32 -0.49 0.16; Al 1.56 -0.62 1.77; Al -2.56 -0.82 0.57; Al -0.13 -1.07 -2.67; Al -0.89 1.69 -2.17; Al -1.88 2.30 0.66; Al 2.10 -1.84 -1.26; N 1.46 1.05 2.56; N -1.51 0.13 -2.76; Al 1.01 3.03 -0.11; Al -1.48 0.39 2.99; N -3.21 0.91 0.40; Al -0.34 -3.34 -0.68; N 1.90 -0.70 -2.78; Al -0.48 -2.41 2.43; Al 3.22 0.99 -0.96; N -1.46 2.12 2.46"}, "hops": [{"top_eV": 3.55, "neighbours_at_the_top_Å": "N 1.81, N 2.00, Al 2.29, Al 2.47, Al 2.83", "next_site_eV": 1.15, "neighbours_there_Å": "N 1.93, N 2.06, Al 2.40", "guest_moves_Å": 3.6, "film's_largest_move_Å": 1.3, "lesser_sites_passed": 4}, {"top_eV": 3.63, "neighbours_at_the_top_Å": "N 1.80, N 1.85, N 1.99, N 2.38, Al 2.44", "next_site_eV": 1.58, "neighbours_there_Å": "N 1.85, N 1.92, N 1.99, N 2.02, Al 2.70", "guest_moves_Å": 1.5, "film's_largest_move_Å": 1.7, "lesser_sites_passed": 3}, {"top_eV": 3.59, "neighbours_at_the_top_Å": "N 1.91, Al 2.25, N 2.31, N 2.37", "next_site_eV": 0.47, "neighbours_there_Å": "N 1.94, N 2.01, N 2.30, Al 2.40", "guest_moves_Å": 5.1, "film's_largest_move_Å": 1.6, "lesser_sites_passed": 6}, {"top_eV": 3.18, "neighbours_at_the_top_Å": "N 1.86, Al 2.49, Al 2.69, Al 2.77", "next_site_eV": 1.79, "neighbours_there_Å": "N 2.00, N 2.05, N 2.22, Al 2.35, Al 2.47, Al 2.96", "guest_moves_Å": 4.8, "film's_largest_move_Å": 1.5, "lesser_sites_passed": 6}, {"top_eV": 3.27, "neighbours_at_the_top_Å": "N 1.97, N 2.00, Al 2.43, Al 2.56", "next_site_eV": 0.24, "neighbours_there_Å": "N 1.93, N 2.03, N 2.48, Al 2.48, Al 2.62", "guest_moves_Å": 5.7, "film's_largest_move_Å": 0.9, "lesser_sites_passed": 2}, {"top_eV": 3.63, "neighbours_at_the_top_Å": "N 1.87, N 2.28, Al 2.39, Al 2.41, Al 2.45, N 2.51", "next_site_eV": 2.16, "neighbours_there_Å": "N 1.92, N 2.15, N 2.28, Al 2.35, Al 2.52", "guest_moves_Å": 3.8, "film's_largest_move_Å": 0.7}], "film's_bonds_changed_at_the_end": {"broken": {"Al–N": 2}, "made": {"Al–N": 2}}, "lasting_change_in_the_film_eV": 0.0}}, "cell 3": {"search": "9 paths that a learned potential proposed, 240 pulls and 13 bands met 108 sites and 39 converged saddles, in 9,076 force calls, of which the last 4,745 gained little or nothing.", "barrier_eV": {"r²SCAN": 3.97, "r²SCAN+rVV10": 3.94, "PBEsol": 3.65, "HSE06": 4.04, "DD-PBE0": 4.01}, "r²SCAN": {"lowest_site": {"film's_bonds_changed": {"broken": {"Al–N": 3}, "made": {"Al–N": 2}}, "neighbours_Å": "N 1.89, N 2.02, N 2.13, Al 2.38, Al 3.00", "guest's_Bader_charge_e": 0.38, "cell's_moment_μB": 0, "highest_filled_level": {"over_the_film's_valence_edge_eV": -0.26, "share_on_the_guest": 0.18}, "film's_strain_energy_eV": 3.72, "atoms_within_3.6_Å_of_the_guest_xyz": "N -0.47 1.71 0.65; N 1.56 -1.24 -0.31; N 0.33 1.06 -1.82; Al -1.45 -1.59 -1.01; Al 1.50 -0.36 -2.04; Al 0.47 2.62 -0.81; Al 0.55 -2.77 0.20; Al -1.86 -1.55 1.78; Al -2.28 1.52 1.28; Al -1.33 1.03 -2.57; Al 0.42 2.44 2.03; N -2.22 -0.54 -2.25; N -0.25 -2.63 1.85; N -2.88 -1.76 0.22; N -2.25 0.11 2.61; Al 3.14 -1.22 0.74"}, "highest_top": {"distance_from_the_lowest_site_Å": 6.6, "film's_bonds_changed_since_then": {"broken": {"Al–N": 3}, "made": {"Al–N": 3}}, "neighbours_Å": "N 1.86, Al 2.44, Al 2.62, Al 2.64, Al 2.77", "guest's_Bader_charge_e": 0.31, "cell's_moment_μB": 0, "film's_strain_energy_eV": 2.68, "atoms_within_3.6_Å_of_the_guest_xyz": "N -1.31 -1.12 -0.70; Al 0.90 0.94 2.06; Al -1.50 0.38 -1.89; N 0.32 1.16 -2.23; N -1.23 1.08 2.04; Al 2.02 1.27 -1.09; Al 0.06 -2.47 -0.88; Al -1.97 -0.57 1.66; N 2.34 0.89 0.85; N 1.28 -2.22 0.65; Al 2.60 -0.91 0.33; N -1.95 1.91 -0.92; N 2.59 -0.41 -1.53; Al -1.53 2.50 0.84; Al -0.37 2.70 -1.49; Al 0.65 -2.02 2.40; N 1.17 -0.43 3.22; N 0.02 3.46 0.22; N -1.41 -2.32 2.26"}, "hops": [{"top_eV": 3.54, "neighbours_at_the_top_Å": "N 1.94, N 2.38, N 2.48, Al 2.65, Al 2.68, Al 2.84", "next_site_eV": 1.53, "neighbours_there_Å": "N 1.91, N 2.00, Al 2.44", "guest_moves_Å": 0.7, "film's_largest_move_Å": 2.8, "lesser_sites_passed": 1}, {"top_eV": 2.92, "neighbours_at_the_top_Å": "N 1.90, N 1.95, N 2.08, Al 2.32, Al 2.41", "next_site_eV": 0.07, "neighbours_there_Å": "N 1.88, N 1.96, N 2.03, Al 2.38, Al 2.52", "guest_moves_Å": 2.8, "film's_largest_move_Å": 2.5, "lesser_sites_passed": 2}, {"top_eV": 3.86, "neighbours_at_the_top_Å": "N 1.99, N 2.16, Al 2.37, N 2.49, Al 2.88", "next_site_eV": 2.77, "neighbours_there_Å": "N 1.90, N 1.92, Al 2.23, Al 2.47", "guest_moves_Å": 4.8, "film's_largest_move_Å": 1.3, "lesser_sites_passed": 1}, {"top_eV": 3.92, "neighbours_at_the_top_Å": "N 1.83, N 1.93, Al 2.31, Al 2.42, N 2.52", "next_site_eV": 1.43, "neighbours_there_Å": "N 1.83, N 2.10, Al 2.36, Al 2.92", "guest_moves_Å": 0.5, "film's_largest_move_Å": 2.5}, {"top_eV": 3.97, "neighbours_at_the_top_Å": "N 1.86, Al 2.44, Al 2.62, Al 2.64, Al 2.77", "next_site_eV": 2.67, "neighbours_there_Å": "N 1.93, N 2.06, Al 2.43, N 2.49", "guest_moves_Å": 5.2, "film's_largest_move_Å": 2.2, "lesser_sites_passed": 6}, {"top_eV": 3.78, "neighbours_at_the_top_Å": "N 1.91, N 2.38, N 2.42, Al 2.50, Al 2.65, Al 2.69", "next_site_eV": 1.59, "neighbours_there_Å": "N 1.96, N 1.99, Al 2.34, Al 2.87", "guest_moves_Å": 3.1, "film's_largest_move_Å": 1.5, "lesser_sites_passed": 1}], "film's_bonds_changed_at_the_end": {"broken": {"Al–N": 5}, "made": {"Al–N": 5}}, "lasting_change_in_the_film_eV": -0.5}}}, "doubts": ["Some of these results are doubtful; see the notes after them."], "notes_on_the_results": {"doubts": ["At the highest top in cell 2, in r²SCAN, r²SCAN+rVV10, PBEsol, HSE06 and DD-PBE0, an electron lies in the film, away from the guest.", "In cell 3 the guest leaves the film damaged, so a lower way probably exists, which may be a collective one."]}, "run_times": ["further relaxations at one charge, in r²SCAN at the searches' cutoff, in our DFT code, 3 runs (109 atoms): 849 to 1,541 s each on 8 vCPUs (Intel Xeon).", "a stretch of the search for hops, in r²SCAN at the searches' cutoff, in our DFT code, 8 runs (109 atoms): 1,971 to 7,561 s each on 16 vCPUs (AMD EPYC, Intel Xeon).", "searches for saddles and their ends with a learned potential, and not DFT, 6 runs (109 atoms): 238 to 628 s each on one shared H100.", "saddles from proposed paths, in r²SCAN at the searches' cutoff, in our DFT code, 3 runs (109 atoms): 1,259 to 2,557 s each on 8 vCPUs (AMD EPYC, Intel Xeon).", "bands that could complete a lower chain, in r²SCAN at the searches' cutoff, in our DFT code, 2 runs (109 atoms): 36 to 38 s each on one H100.", "single points in r²SCAN, with the search for lower states, in our DFT code, 11 runs (108 to 109 atoms): 108 to 779 s each on 8 vCPUs (Intel Xeon).", "single points in r²SCAN, then r²SCAN+rVV10, then PBEsol, with the search for lower states, in our DFT code, 9 runs (109 atoms): 76 to 662 s each on 8 vCPUs (Intel Xeon).", "single points in HSE06, then DD-PBE0, with the search for lower states, in our DFT code, 9 runs (109 atoms): 14 to 40 s each on one H100.", "relaxations of the film with the guest taken out, in r²SCAN at the searches' cutoff, in our DFT code, 3 runs (108 atoms): 272 to 811 s each on 4 vCPUs (Intel Xeon)."]}